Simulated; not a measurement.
{"material": "amorphous La₉₅Zr₅ oxide", "nominal_atomic_percent": {"La": 37.62, "O": 60.4, "Zr": 1.98}, "how_its_cells_were_made": "The learned potential PET-MAD-S 1.6 cooled 6 melts of about 101 atoms (starting temperature 3600 to 3900 K) at 80 to 760 K/ps, with its pressure corrected to DFT's, to 45% of their starting temperature, and then to 300 K in a few ps. VASP, in r²SCAN+rVV10 without spin, then relaxed each glass's atoms and volume at 0 K. Springs kept the hot anions from pairing. So fast a quench leaves more disorder than a real glass has, and the composition may really crystallise or unmix.", "cell": "Number 3 of 6. One cell's values scatter about the glass's.", "atoms_in_the_cell": {"La": 38, "O": 61, "Zr": 2}, "structure": {"method": "A learned potential's quench, last relaxed in r²SCAN+rVV10 by our DFT code.", "cubic_cell_side_angstrom": 11.995, "positions_angstrom": {"La": [[8.11, 3.43, 3.19], [1.63, 6.31, 4.14], [5.04, 6.69, 3.06], [5.81, 0.83, 2.1], [11.9, 2.67, 5.1], [8.59, 2.61, 6.92], [11.17, 9.02, 2.75], [5.96, 11.13, 9.21], [0.37, 8.98, 6.45], [5.22, 2.69, 8.59], [5.76, 8.75, 6.38], [3.44, 2.93, 4.9], [11.71, 5.44, 7.44], [2.65, 0.03, 7.16], [7.86, 1.36, 11.1], [5.72, 7.31, 10.18], [10.41, 11.71, 8.8], [5.93, 0.33, 5.61], [11.47, 2.53, 10.71], [5.39, 4.01, 0.5], [9.85, 11.32, 5.19], [8.71, 4.96, 9.75], [2.78, 8.7, 9.25], [2.26, 4.87, 10.02], [7.97, 6.67, 0.91], [6.16, 5.27, 6.55], [11.25, 5.22, 1.62], [8.78, 10.06, 11.91], [2.28, 11.36, 3.18], [2.52, 7.24, 0.74], [2.01, 3.27, 1.77], [10.92, 0.8, 2.02], [8.82, 8.62, 8.49], [9.13, 6.58, 5.02], [3.39, 0.98, 11.22], [5.12, 9.66, 0.99], [11.26, 7.34, 10.87], [0.38, 10.74, 11.38]], "O": [[1.37, 10.32, 8.2], [5.58, 2.08, 10.91], [5.94, 10.75, 3.17], [10.67, 9.62, 10.2], [11.59, 2.88, 0.97], [7.17, 4.03, 8.2], [6.92, 1.62, 3.98], [1.14, 1.39, 3.09], [6.71, 11.47, 0.05], [6.8, 5.26, 11.04], [1.59, 6.75, 8.38], [1.36, 8.68, 11.14], [4.21, 2.58, 2.28], [3.47, 6.73, 10.6], [5.36, 7.27, 0.64], [10.29, 10.06, 7.19], [3.91, 4.68, 8.17], [0.62, 4.28, 3.45], [3.12, 5.41, 2.26], [10.19, 6.68, 8.85], [9.28, 10.89, 2.65], [6.58, 9.1, 8.49], [4.2, 5.69, 5.2], [9.35, 2.56, 9.59], [8.37, 11.17, 9.63], [10.05, 1.76, 3.94], [3.01, 3.24, 11.57], [3.54, 8.55, 2.49], [9.43, 8.78, 4.28], [3.89, 0.71, 8.98], [10.24, 0.32, 11.67], [0.89, 5.67, 11.86], [4.57, 9.58, 10.57], [0.2, 10.45, 4.67], [9.8, 5.47, 11.72], [11.5, 7.0, 5.49], [4.7, 10.71, 7.08], [7.7, 7.05, 6.93], [10.36, 4.0, 6.32], [10.2, 8.26, 0.76], [3.58, 11.65, 1.19], [0.53, 7.18, 2.31], [7.37, 2.44, 1.12], [10.26, 0.94, 6.84], [9.32, 5.67, 2.82], [7.58, 10.57, 5.42], [1.79, 1.92, 6.24], [3.7, 0.47, 4.77], [1.08, 0.79, 10.55], [1.66, 4.88, 6.11], [6.8, 1.05, 7.83], [7.42, 8.92, 1.58], [7.77, 4.44, 5.25], [8.04, 7.96, 10.72], [2.4, 7.86, 5.9], [0.17, 4.15, 9.31], [0.34, 10.85, 1.67], [6.74, 7.9, 4.26], [4.56, 7.34, 7.83], [5.14, 2.73, 6.21], [6.54, 5.07, 2.2]], "Zr": [[7.65, 9.64, 3.48], [3.05, 6.17, 6.96]]}}, "density": {"method": "The volume that VASP's r²SCAN+rVV10 gave after the learned potential's quench.", "known_error": "It was 4% from the measured density (root mean square) in 45 oxide glasses and dense films.", "g_per_cm3": 6.19}, "thermal_conductivity": {"method": "Calculated by the harmonic theory of Allen and Feldman, in r²SCAN+rVV10 without spin, by our plane-wave PAW DFT code. That relaxed the cell's atoms again at its volume, to 0.003 eV/Å, and found its force constants by perturbation theory, at 500 eV and Γ. They were interpolated to 4×4×4 wavevectors, with the long-ranged forces of the Born charges. A mode's diffusivity sums its couplings to the others by the heat flux, and we gave that sum's delta function a Gaussian's standard deviation of 0.76 meV, which is four spacings of the lower half of the modes. The modes have Bose–Einstein statistics, and the structure is frozen at every temperature. Anharmonicity, the long free paths of sound waves, any electrons' heat and a film's interfaces are left out.", "known_error": "It usually reads low, and it failed its check on films. For about 55 bulk oxide glasses at room temperature, it gave a median 0.8 of the measured value, and 0.65 to 1.1 for eight in ten. About a quarter of those were measured as diffusivities, which we multiplied by our own heat capacities. For 19 oxide and nitride films the median was 0.8 too, but that range was 0.5 to 1.6, and it predicted the changes between one laboratory's films no better than assuming none. In–Zn and In–Ga–Zn oxides read 0.45 to 0.75, and no oxide of Hf or Zr could be checked. Other temperatures are nearly unchecked, and the cold values can be much lower still, as Si₃N₄'s was at 100 K.", "cautions": ["Some of these results are doubtful; see the notes after them."], "at_300_k_w_per_m_k": 0.738, "along_x_y_and_z_at_300_k_w_per_m_k": [0.743, 0.739, 0.734], "by_temperature_w_per_m_k": {"100 K": 0.451, "150 K": 0.579, "200 K": 0.658, "250 K": 0.707, "300 K": 0.738, "400 K": 0.775, "500 K": 0.793, "600 K": 0.804}, "notes_on_the_results": {"cautions": ["In this cell, some interpolated modes away from Γ are imaginary, and are left out."]}}, "dielectric_response": {"method": "Perturbation theory in r²SCAN+rVV10 by our DFT code, on a shifted 2×2×2 mesh, with the ions' part from the harmonic modes at Γ. One soft mode can dominate that part in a cell.", "known_error": "These weren't themselves checked against measurements. In 356 oxide cells both constants were a median 2% above those of a method in VASP, whose static constant erred by about 25% against measured oxides. That one was 1.6 to 1.8 times too high for five of nine films with much La or Zr, and only 0.4 to 0.6 of the four highest measured constants, those of Nb₂O₅, SrTa₂O₆, LaLuO₃ and a bismuth borate.", "electronic_dielectric_constant": 4.34, "static_dielectric_constant": 29.3, "mean_born_charges_e": {"La": 4.07, "O": -2.7, "Zr": 5.0}}, "notes_on_the_results": {"remarks": ["4 of the 6 melts showed Bragg peaks at first, and ended amorphous only when cooled again, faster."]}, "run_times": ["r²SCAN+rVV10 relaxation, perturbation theory with a field and Allen–Feldman sums in our DFT code (101 atoms): 766 s on 16 vCPUs (AMD EPYC)."]}